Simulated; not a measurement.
{"formula": "La2MgAg4Ga3", "space_group": "P-4m2", "property": "plasma frequency and Fermi velocity", "method": {"name": "r²SCAN", "program": "The DFT code and BoltzTraP2 26.3.1", "known_error": "In our tests on 28 metals, its plasma frequencies missed the measured ones by 13% in the median and were mostly too high, most of all in the magnets Fe and FeSn, at 1.7 and 2.6 times the measured."}, "notes": ["BoltzTraP2 interpolated the bands from 1536 irreducible k-points. The sums over the Fermi surface are at 300 K, without spin–orbit coupling. The plasma frequency is Drude's, unscreened. All electrons are taken to have one mean free path λ, which isn't calculated. Correlations that make electrons heavier are left out."], "values": {"plasma_frequency_eV": 3.97, "rms_fermi_velocity_1e5_m_per_s": 4.47, "resistivity_times_mean_free_path_1e-16_ohm_m2": 15.2, "lowest_plasma_frequency_eV": 3.36, "highest_plasma_frequency_eV": 4.24, "resistivity_times_mean_free_path_along_best_axis_1e-16_ohm_m2": 12.9, "resistivity_times_mean_free_path_along_worst_axis_1e-16_ohm_m2": 24.0}, "structure": {"cell": {"a": 4.445, "c": 10.999}, "sites": [["La", "2g", 0, 0.5, 0.2616], ["Mg", "1a", 0, 0, 0], ["Ag", "1c", 0.5, 0.5, 0.5], ["Ag", "1d", 0, 0, 0.5], ["Ag", "2g", 0, 0.5, 0.863], ["Ga", "1b", 0.5, 0.5, 0], ["Ga", "2g", 0, 0.5, 0.6315]], "relaxed_in": "r²SCAN", "starting_structure": "a calculated one from the Alexandria database"}, "ground_state": {"method": "r²SCAN", "program": "dft", "energy_above_hull_meV_per_atom": 93, "magnetic_order": "none"}, "notes_on_the_results": {"notes": ["The plasma frequency is 4.24 eV in the ab plane and 3.36 along c, with a root mean square of 3.97. On their own k-mesh, these sums have 0.65 states per eV and atom at the Fermi level.", "The resistivity times λ is 12.9 × 10⁻¹⁶ Ω m² in the ab plane and 24.0 along c, with a harmonic mean of 15.2."]}, "run_times": {"this_property": ["r²SCAN single point with band energies (10 atoms, 196 k-points, bands at 50 k-points): 29 s on 4 vCPUs (AMD EPYC).", "r²SCAN single point with band energies, 9 runs (10 atoms, 196 k-points): from 14 s (bands at 105 k-points) to 41 s (bands at 768 k-points) on 16 vCPUs (AMD EPYC), summing to 4.6 min.", "BoltzTraP2, band interpolation and Boltzmann transport, 5 runs (10 atoms, 8 bands): from 4 s (50 irreducible k-points) to 20 s (1,536 irreducible k-points) on 4 vCPUs (AMD EPYC), summing to 42 s.", "Together these used 78 vCPU-minutes."]}}